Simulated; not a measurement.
{"formula": "ZrSn2O6", "space_group": "P-31m", "property": "Bader charges", "method": {"name": "r²SCAN, with Bader's analysis of the density", "program": "our DFT code", "known_error": "In our tests on over 100 crystals, our DFT code's and VASP's mean charges of an element differed by 0.01 e in the median, and by about 0.3 e at most, in perchlorates, where our DFT code's match a calculation with all the electrons."}, "notes": ["A Bader charge is not an oxidation state: in a salt it's usually smaller, and in an alloy it also counts how the atoms share the space.", "Our own script averages the atoms' charges, and gives any maximum of the density on a bond between two like atoms of a non-metal or metalloid to those atoms.", "The values leave out spin–orbit coupling.", "The remaining notes are on the crystal's structure and ground state.", "The gap in r²SCAN is typically 20 to 30% too narrow, by our tests."], "structure": {"cell": {"a": 5.266, "c": 4.579}, "sites": [["Zr", "1a", 0, 0, 0], ["Sn", "2d", "1/3", "2/3", 0.5], ["O", "6k", 0.3358, 0, 0.2594]], "relaxed_in": "r²SCAN", "starting_structure": "a calculated one from the Alexandria database"}, "values": {"mean_charges_e": {"Zr": 2.76, "Sn": 2.57, "O": -1.32}, "mean_basin_volumes_Å3": {"Zr": 10.4, "Sn": 9.8, "O": 13.3}}, "ground_state": {"method": "r²SCAN", "program": "our DFT code", "energy_above_hull_meV_per_atom": 99, "magnetic_order": "none"}, "run_times": {"this_property": ["Our DFT code, r²SCAN single point with Bader charges (9 atoms, 392 k-points): 10 s on 4 vCPUs (AMD EPYC)."]}}